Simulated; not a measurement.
{"formula": "CrPt2Cu", "space_group": "P4/mmm", "property": "magnetic moments under pressure", "method": {"name": "r²SCAN, from cells of slightly less and more volume with the shape and atoms relaxed, at 0 K", "program": "dft", "known_error": "In our tests of r²SCAN on three strongly magnetic metals, the net moment's fall with pressure was within 12% of the measured one in two of them, but three times too small in YFe₂, and in 29 crystals whose d ln m/d ln V was 1 or more, another meta-GGA found no magnetic order in half, and typically differed by a factor of two in the rest."}, "notes": ["The values leave out spin–orbit coupling.", "The remaining notes are on the crystal's structure and ground state.", "r²SCAN puts the magnetic metals Cr, Fe and Co too low in energy beside many of their compounds, so one that has been made can seem unstable, most of all where that element is among its competing phases.", "r²SCAN can give a metal moments that are too large, or that the real one lacks, and can choose the wrong order."], "values": {"log_moment_slope_with_log_volume": 0.56, "hydrostatic_bulk_modulus_GPa": 206}, "structure": {"cell": {"a": 3.908, "c": 3.659}, "sites": [["Cr", "1a", 0, 0, 0], ["Pt", "2e", 0, 0.5, 0.5], ["Cu", "1c", 0.5, 0.5, 0]], "relaxed_in": "r²SCAN", "starting_structure": "a calculated one from the Alexandria database"}, "ground_state": {"method": "r²SCAN", "program": "dft", "energy_above_hull_meV_per_atom": 20, "magnetic_order": "ferromagnetic"}, "notes_on_the_results": {"notes": ["With 2% less and more volume (steps of 0.02 in ln V), and the shape and atoms relaxed, in the same magnetic order, the pressure changes by +4.35 and −3.91 GPa, which is a bulk modulus of 206 GPa. Each 1% of volume changes a by 0.30% and c by 0.39%.", "The integral of the spin density's size, which is 0.95 μB per atom, changes by −1.09% when squeezed and by +1.14% when stretched, so d ln m/d ln V is 0.56. The net moment changes by −0.019 and +0.022 μB per formula unit."]}, "run_times": {"this_property": ["r²SCAN relaxation in a fixed cell, 7 runs (4 atoms, 3,718 k-points, spin-polarised, 1 step): 12 to 20 s each on 16 vCPUs, summing to 1.9 min."]}}